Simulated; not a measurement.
{"material": "amorphous Ge₃₄Si₂₃Se₄₃", "nominal_atomic_percent": {"Ge": 34.0, "Se": 43.0, "Si": 23.0}, "how_its_cells_were_made": "A learned potential (a NEP) cooled 6 melts of about 100 atoms (starting temperature 1200 K) at 0.7 K/ps, under 0.3 GPa, and another, PET-MAD, annealed them. VASP, in r²SCAN+rVV10 without spin, then relaxed each glass's atoms and volume at 0 K. The melts were cooled under a load, which was chosen to bring six trial glasses near their measured densities. So fast a quench leaves more disorder than a real glass has, and the composition may really crystallise or unmix.", "cell": "Number 4 of 6. One cell's values scatter about the glass's.", "atoms_in_the_cell": {"Ge": 34, "Se": 43, "Si": 23}, "structure": {"method": "A learned potential's quench, last relaxed in r²SCAN+rVV10 by our DFT code.", "cubic_cell_side_angstrom": 13.764, "positions_angstrom": {"Ge": [[8.87, 10.9, 7.91], [1.05, 8.17, 8.16], [11.7, 5.63, 1.57], [11.01, 10.41, 11.66], [9.5, 0.61, 3.15], [13.47, 10.59, 3.4], [10.16, 10.87, 0.89], [6.43, 1.3, 8.15], [0.52, 5.5, 4.75], [7.74, 12.43, 6.14], [7.44, 11.15, 4.05], [3.77, 5.02, 11.83], [6.71, 5.69, 1.91], [4.28, 10.92, 7.1], [12.68, 7.05, 7.64], [8.48, 8.95, 4.25], [4.84, 9.27, 10.14], [3.05, 9.0, 12.2], [8.48, 12.31, 2.11], [11.17, 0.27, 6.83], [12.85, 0.19, 5.02], [12.28, 5.03, 6.26], [9.43, 8.93, 6.52], [3.65, 7.16, 1.6], [5.52, 13.23, 6.87], [5.41, 8.81, 2.44], [11.85, 8.78, 6.17], [2.83, 6.61, 4.63], [7.75, 4.57, 5.4], [10.19, 8.92, 2.5], [8.76, 10.11, 10.44], [10.13, 5.59, 5.02], [13.41, 3.08, 7.25], [12.25, 8.55, 3.78]], "Se": [[4.32, 5.07, 2.46], [8.22, 2.47, 6.76], [11.71, 4.44, 13.26], [1.33, 4.27, 8.48], [8.89, 6.75, 7.38], [1.2, 3.35, 3.78], [0.81, 8.28, 13.19], [4.61, 1.2, 5.33], [0.42, 10.29, 8.97], [9.77, 6.96, 1.2], [2.88, 7.22, 9.45], [4.46, 13.69, 11.76], [11.51, 12.45, 10.35], [13.5, 12.03, 13.63], [8.19, 7.76, 10.87], [6.68, 11.11, 11.24], [2.35, 12.26, 5.52], [11.94, 1.76, 8.53], [11.71, 7.83, 9.76], [7.31, 3.51, 3.08], [6.38, 4.83, 9.44], [1.49, 4.62, 12.57], [6.68, 12.97, 0.68], [5.0, 3.01, 13.44], [5.9, 8.61, 7.78], [6.67, 7.37, 4.02], [11.15, 3.92, 3.27], [3.64, 11.21, 9.41], [2.41, 0.55, 8.52], [12.56, 1.68, 1.32], [8.19, 0.23, 9.47], [1.86, 9.93, 2.67], [10.16, 4.57, 9.79], [0.09, 1.14, 11.63], [7.12, 9.16, 0.74], [9.75, 1.32, 12.62], [2.29, 0.72, 1.11], [5.1, 10.79, 3.71], [7.98, 4.69, 12.86], [4.52, 7.05, 13.09], [3.86, 10.75, 0.05], [2.42, 8.64, 6.2], [4.29, 5.49, 6.29]], "Si": [[1.35, 7.99, 1.57], [2.57, 0.72, 6.21], [11.02, 11.99, 8.15], [0.25, 0.46, 0.05], [6.11, 10.94, 13.51], [0.69, 1.91, 5.45], [2.72, 2.67, 9.39], [1.85, 2.57, 11.63], [3.32, 1.47, 13.02], [11.85, 0.12, 2.85], [5.74, 1.81, 11.57], [8.04, 1.71, 11.16], [13.49, 6.74, 2.82], [12.79, 10.74, 7.2], [9.11, 0.61, 5.62], [5.14, 2.85, 9.54], [9.72, 6.8, 9.52], [4.05, 7.4, 7.43], [9.7, 3.37, 13.66], [8.16, 3.98, 10.65], [0.08, 11.85, 5.42], [9.37, 2.87, 2.23], [12.21, 11.83, 1.77]]}}, "density": {"method": "The volume that VASP's r²SCAN+rVV10 gave after the learned potential's quench.", "known_error": "It was about 4% under the measured density in 32 chalcogenide glasses and films.", "g_per_cm3": 4.15}, "thermal_conductivity": {"method": "Calculated by the harmonic theory of Allen and Feldman, in r²SCAN+rVV10 without spin, by our plane-wave PAW DFT code. That relaxed the cell's atoms again at its volume, to 0.003 eV/Å, and found its force constants by perturbation theory, at 300 eV and Γ. They were interpolated to 4×4×4 wavevectors, with the long-ranged forces of the Born charges. A mode's diffusivity sums its couplings to the others by the heat flux, and we gave that sum's delta function a Gaussian's standard deviation of 0.52 meV, which is four spacings of the lower half of the modes. The modes have Bose–Einstein statistics, and the structure is frozen at every temperature. Anharmonicity, the long free paths of sound waves, any electrons' heat and a film's interfaces are left out.", "known_error": "It usually reads low, and it failed its check on changes. For about 35 chalcogenide glasses and films at room temperature, it gave a median of about 0.75 of the measured value, and 0.6 to 1.15 for eight in ten. Most bulk selenides read about 0.7, as did Ge₂Sb₂Te₅, the best-measured film, while one laboratory's films and two Te-rich glasses mostly read high. It followed the changes among bulk Ge–Ga–Se glasses, but among like tellurides it did worse than assuming none. Other temperatures are unchecked, and many such glasses soften or crystallise below 600 K.", "at_300_k_w_per_m_k": 0.199, "along_x_y_and_z_at_300_k_w_per_m_k": [0.217, 0.197, 0.184], "by_temperature_w_per_m_k": {"100 K": 0.172, "150 K": 0.187, "200 K": 0.194, "250 K": 0.197, "300 K": 0.199, "400 K": 0.202, "500 K": 0.203, "600 K": 0.203}}, "dielectric_response": {"method": "Perturbation theory in r²SCAN+rVV10 by our DFT code, on one shifted k-point, with the ions' part from the harmonic modes at Γ. One soft mode can dominate that part in a cell.", "known_error": "These weren't checked against measurements, and defect levels in a quenched cell's gap can inflate them. In 99 chalcogenide cells the electronic constant was a median 6% above that of a method in VASP, and the static one 9%. In this cell, the program warned that the k-points may be too few for this response.", "electronic_dielectric_constant": 9.84, "static_dielectric_constant": 13.9, "mean_born_charges_e": {"Ge": 1.08, "Se": -1.61, "Si": 1.41}}, "run_times": ["r²SCAN+rVV10 relaxation, perturbation theory with a field and Allen–Feldman sums in our DFT code (100 atoms): 759 s on 16 vCPUs (AMD EPYC)."]}